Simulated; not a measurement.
{"formula": "BaAg3Sn", "space_group": "I4mm", "property": "optical response and colour of a metal", "method": {"name": "r²SCAN", "program": "dft", "known_error": "In our tests on 21 metals, its reflectance near 633 nm missed the measured one by 4 percentage points in the median, but by 19 to 28 in copper, TiN and AuAl₂, and in an earlier test by 38 in VN."}, "notes": ["The spectrum is that of independent particles, without local fields or spin–orbit coupling. The free electrons' damping isn't calculated, but taken as 0.1 eV. The transitions between bands are smeared by 0.1 eV, and their lifetimes, which would smooth peaks and dips, are left out.", "A reflectance is a flat surface's at normal incidence, and the colour is that of its mirror reflection in daylight. They and ε are means over polarisations. The film is free-standing and has that mean ε, and the sunlight is AM1.5G. The sphere is far smaller than the wavelength, and a value for a range is a mean over photon energy.", "r²SCAN puts the filled d bands of Ag too high, so any transitions from them begin too low, in a true metal by some tenths of an eV.", "The lowest plasmon is taken as the first energy at which ε₁ rises through zero with an ε₂ under 2, or under 5 if that zero is sharp. The strongest peak of energy loss can lie far higher. Over 8 eV ε₁ often grazes zero, so the plasmon can be many eV wide, and another zero could have counted. Its energy hasn't been tested against measurement."], "values": {"unscreened_plasma_energy_of_free_electrons_eV": 3.37, "least_unscreened_plasma_energy_over_polarisations_eV": 3.24, "polarisation_of_plasmon_and_onset": "along c", "lowest_plasmon_eV": 8.19, "interband_onset_eV": null, "reflectance_percent": {"450 nm": 60, "550 nm": 57, "633 nm": 58, "650 nm": 57}, "permittivity_at_633_nm": {"ε1": -1.7, "ε2": 21}, "interband_ε2": {"0.5 eV": 16, "0.75 eV": 43, "1 eV": 27, "1.25 eV": 21, "1.5 eV": 22, "2 eV": 20, "3 eV": 7.4, "5 eV": 4.5}, "plasmonic_quality_−ε1/ε2_at_633_nm": 0.08, "colour_CIELAB": {"L*": 81, "a*": 1, "b*": -1, "C*": 1}, "sunlight_absorbed_by_an_opaque_piece_percent": 43, "daylight_through_a_10_nm_film_percent": 25, "width_of_hyperbolic_range_eV": 0.0, "absorption_of_a_small_sphere_in_water_um2_per_um3": {"400 to 700 nm": 23, "700 to 1350 nm": 5.8}, "mean_interband_ε2_from_800_to_2500_nm": 28}, "structure": {"cell": {"a": 5.021, "c": 10.369}, "sites": [["Ba", "2a", 0, 0, 0], ["Ag", "2a", 0, 0, 0.3674], ["Ag", "4b", 0, 0.5, 0.2441], ["Sn", "2a", 0, 0, 0.6346]], "relaxed_in": "r²SCAN", "starting_structure": "a calculated one from the Alexandria database"}, "ground_state": {"method": "r²SCAN", "program": "dft", "energy_above_hull_meV_per_atom": 61, "magnetic_order": "none"}, "notes_on_the_results": {"notes": ["The free electrons' plasma energy is 3.37 eV (3.2 across c and 3.6 along c). The plasmon is given for light polarised along c, where the crystal conducts best. That polarisation's ε₁ first rises through zero at 0.49 eV, but with an ε₂ of 36 that is too damped to count as a plasmon. The lowest zero that is sharp, or has little loss, is the plasmon at 8.19 eV. By axis, the lowest plasmons are: 7.89 eV (a zero at 0.49 eV is too damped) across c and none under 8 eV (a zero at 0.49 eV is too damped) along c.", "Up to 8 eV, the mean ε₂ of the transitions between bands has a local peak of 43 at 0.8 eV. For light polarised along c, the ε₂ of the transitions between bands is already over 1 at 0.3 eV, the lowest energy that is looked at, so no onset is given. A clear window, in which it stays under 1 just above the plasmon, is looked for only where the plasmon lies under 5 eV.", "At 633 nm, by axis, ε is 1.6 + 24i across c and −8.4 + 15i along c. Depending on the polarisation, it reflects 55% across c and 63% along c, a contrast of 7 points by the unrounded values.", "The absorption of a small sphere of it in water has no strong, clear peak between 0.5 and 5 eV, but rises to 85 μm² per μm³ by 5 eV. The sphere's plasmon needs ε₁ near −3.5 and a small ε₂.", "From 1.11 eV to 2.00 eV, ε₁ is negative for one polarisation and positive for another, and that is the widest of several such stretches. But to count as hyperbolic it has to be larger in size than ε₂ in both, and no such range is 0.05 eV wide. Within that stretch it comes nearest at 1.69 eV, where ε is 4.9 + 22i across c and −5.8 + 25i along c.", "The remaining notes are on the crystal's structure and ground state.", "The crystal's relaxation began in space group Fmm2 with 5 atoms in the primitive cell, and ended within 0.03 Å of the higher symmetry of space group I4mm."]}, "run_times": {"this_property": ["r²SCAN single point with independent-particle optics (5 atoms, 432 k-points, 83 bands, k·p interpolation between the k-points): 88 s on 4 vCPUs (Intel Xeon)."]}}